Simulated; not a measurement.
{"title": "Bi dissolved in CuAl₂", "series": ["Bi in intermetallic compounds, on a host atom's site", "Guests in CuAl₂, on the Al site", "Guests in CuAl₂, on the Cu site"], "method": "Plane-wave PAW DFT in our DFT code, in a neutral periodic cell of the ideal crystal, of fixed size, at 0 K, with no zero-point energy or spin–orbit coupling. The learned potential PET-MAD-S 1.6 proposed starting structures, and gives none of the values. r²SCAN relaxed them with quicker settings: a 2×2×2 k-mesh, a smearing of 0.2 eV, coarser grids, larger cores for a host's late metals, and plane waves that fade out around 390 eV. r²SCAN's energies are single points at those structures, on a 6×6×5 mesh (interpolated from a coarser one) with that cutoff at 450 eV and a search for lower electronic and magnetic states, and are extrapolated from a smearing of 0.1 eV to none. PBEsol, RPBE and optB86b-vdW gave single points on the coarse mesh, with spin only where r²SCAN has moments and with those structures stretched to each one's own lattice, and take r²SCAN's correction for the mesh.", "definitions": "A solution energy is that of putting one guest atom in the crystal, and is positive where that costs energy. The guest comes from rhombohedral Bi. A removed host atom goes to a reservoir at either of two limits. Each is where the host meets that pure element (face-centred cubic Cu; face-centred cubic Al) or, if that comes first, where the other element's vacancies cost nothing. Each method has its own limits, which are named as in r²SCAN. These are outer bounds, which ignore antisites, the host's other compounds and any that the guest would form. A relaxation volume is by how much the defect would swell the crystal at a fixed shape (which the bulk modulus also assumes), from the cell's pressure. The strain energy is roughly what that swelling would take off the solution energy, and hasn't been taken off. A route's highest saddle includes the making of any vacancy, and so is its activation energy in equilibrium, along its easiest direction. Routes and sites that aren't listed aren't compared, and may be lower.", "known_errors": "These solution energies haven't been checked against measurements. In compounds, activation energies were on average 51% off the measured ones, and 9 of 10 were too high. That misses our mark for the values. In tests, a final mesh 1.6 times as dense moved 9 solution energies by 0.03 eV on average (0.9% of their size, and 0.06 eV at most). Cells of twice the size moved 15 solution energies by 0.05 eV on average (1.4% of their size, and 0.19 eV at most). VASP in our DFT code's place moved 9 solution energies by 0.01 eV on average (0.3% of their size, and 0.03 eV at most).", "doubts": ["Some of these results are doubtful; see the notes after them."], "host": {"name": "CuAl₂", "structure": "the θ phase", "space_group": "I4/mcm (140)", "r²SCAN lattice constants, Å": [6.001, 6.001, 4.801], "r²SCAN bulk modulus, GPa": 114, "supercell": "96 sites, at least 12 Å from their images", "formation energy, eV per atom": {"r²SCAN": -0.16, "PBEsol": -0.17, "RPBE": -0.15, "optB86b-vdW": -0.16}, "r²SCAN mean Bader charges, e": {"Cu": -2.1, "Al": 1.06}, "r²SCAN chemical potentials, in eV from the pure elements'": {"Cu-rich": {"Cu": 0.0, "Al": -0.24}, "Al-rich": {"Cu": -0.48, "Al": 0.0}}}, "sites": {"on the Cu site": {"solution energy, eV": {"against pure Cu": {"r²SCAN": 3.7, "PBEsol": 3.24, "RPBE": 3.05, "optB86b-vdW": 3.05}, "Cu-rich": {"r²SCAN": 3.7, "PBEsol": 3.24, "RPBE": 3.05, "optB86b-vdW": 3.05}, "Al-rich": {"r²SCAN": 3.21, "PBEsol": 2.71, "RPBE": 2.6, "optB86b-vdW": 2.57}}, "agreement": "r²SCAN, PBEsol, RPBE and optB86b-vdW put its value against pure Cu from 3.05 to 3.70 eV, a spread of 18% of r²SCAN's value.", "in r²SCAN": {"guest's nearest atoms' distances, Å": {"Cu": [2.54, 2.54], "Al": [2.86, 2.86, 2.86, 2.86, 2.86, 2.86, 2.86, 2.87]}, "guest's Bader charge, e": -1.35, "guest's Bader volume, Å³": 29.2, "guest's moment, μB": 0.0, "relaxation volume, Å³": 28.7, "those distances in the perfect crystal, Å": {"Cu": [2.4, 2.4], "Al": [2.56, 2.56, 2.56, 2.56, 2.56, 2.56, 2.56, 2.56]}, "guest's distance from the site, Å": 0.0, "largest move of a host atom, Å": 0.33, "strain energy of the fixed cell, eV": 0.21, "atoms around the guest (x y z from it, Å)": "Cu 0.00 0.00 -2.54; Cu 0.01 0.00 2.54; Al -2.29 -1.00 1.40; Al -1.00 -2.29 -1.40; Al 1.00 2.29 -1.40; Al -2.29 0.98 -1.40; Al 2.29 -0.99 -1.40; Al -0.98 2.29 1.41; Al 0.99 -2.29 1.40; Al 2.29 1.00 1.40"}}, "on the Al site": {"solution energy, eV": {"against pure Al": {"r²SCAN": 1.68, "PBEsol": 1.3, "RPBE": 1.32, "optB86b-vdW": 1.3}, "Cu-rich": {"r²SCAN": 1.44, "PBEsol": 1.04, "RPBE": 1.09, "optB86b-vdW": 1.06}, "Al-rich": {"r²SCAN": 1.68, "PBEsol": 1.3, "RPBE": 1.32, "optB86b-vdW": 1.3}}, "agreement": "r²SCAN, PBEsol, RPBE and optB86b-vdW put its value against pure Al from 1.30 to 1.68 eV, a spread of 23% of r²SCAN's value.", "in r²SCAN": {"guest's nearest atoms' distances, Å": {"Cu": [2.71, 2.71, 2.71, 2.71], "Al": [2.82, 3.07, 3.07, 3.09, 3.09, 3.09, 3.09, 3.23, 3.23, 3.42, 3.42]}, "guest's moment, μB": 0.0, "relaxation volume, Å³": 15.2, "those distances in the perfect crystal, Å": {"Cu": [2.56, 2.56, 2.56, 2.56], "Al": [2.7, 2.85, 2.85, 3.07, 3.07, 3.07, 3.07, 3.19, 3.19, 3.19, 3.19]}, "guest's distance from the site, Å": 0.22, "largest move of a host atom, Å": 0.33, "strain energy of the fixed cell, eV": 0.06, "atoms around the guest (x y z from it, Å)": "Cu 2.27 0.84 -1.22; Cu -0.84 -2.27 -1.22; Cu 2.27 0.84 1.22; Cu -0.84 -2.27 1.22; Al -1.99 1.99 0.00; Al 1.29 -1.29 -2.47; Al 1.29 -1.29 2.47; Al 0.16 1.80 -2.50; Al -1.80 -0.16 -2.50; Al 0.16 1.80 2.51; Al -1.80 -0.16 2.51; Al 1.31 2.95 0.00; Al -2.95 -1.31 0.00; Al 3.18 -1.26 0.00; Al 1.26 -3.18 0.00"}}}, "compared": {"Cu-rich": {"lowest of these sites": {"r²SCAN": "Al site", "PBEsol": "Al site", "RPBE": "Al site", "optB86b-vdW": "Al site"}, "each route's highest saddle over the guest on its lowest site, eV": {"by Al vacancies": {"r²SCAN": 1.51, "PBEsol": 1.68, "RPBE": 1.46, "optB86b-vdW": 1.54}}}, "Al-rich": {"lowest of these sites": {"r²SCAN": "Al site", "PBEsol": "Al site", "RPBE": "Al site", "optB86b-vdW": "Al site"}, "each route's highest saddle over the guest on its lowest site, eV": {"by Al vacancies": {"r²SCAN": 1.75, "PBEsol": 1.95, "RPBE": 1.69, "optB86b-vdW": 1.78}}}}, "notes_on_the_results": {"doubts": ["The route by Al vacancies has doubts, which its own record lists."]}, "run_times": ["r²SCAN relaxation of the perfect supercell, in our DFT code (96 atoms): 31 s on 16 vCPUs (AMD EPYC).", "r²SCAN single points at the full cutoff, on the fine mesh with a search for lower electronic states, and on the coarse mesh, in our DFT code (96 atoms): 420 s on 16 vCPUs (AMD EPYC).", "single points in PBEsol, RPBE, optB86b-vdW, in our DFT code (96 atoms): 53 s on 8 vCPUs (AMD EPYC).", "relaxations of a reference crystal or molecule in each functional, in our DFT code, 8 runs (1 to 6 atoms): 5 to 119 s each on 8 vCPUs (AMD EPYC).", "a search for single sites' forms with the learned potential PET-MAD-S 1.6, which only proposes structures, 2 runs (96 atoms): 65 to 70 s each on 4 vCPUs (AMD EPYC, Intel Xeon).", "r²SCAN relaxations of one site, in our DFT code, 2 runs (96 atoms): 43 to 68 s each on 8 vCPUs (AMD EPYC 9755, Intel Xeon Platinum 8259CL).", "r²SCAN single points at the full cutoff, on the fine mesh with a search for lower electronic states, and on the coarse mesh, in our DFT code, 2 runs (96 atoms): 23 to 30 s each on one H100.", "single points in PBEsol, RPBE, optB86b-vdW, in our DFT code, 2 runs (96 atoms): 16 to 20 s each on one H100."]}